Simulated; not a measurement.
{"formula": "Na2H2Se", "space_group": "C2/c", "property": "effective masses", "method": {"name": "r²SCAN without spin–orbit coupling or phonons, as the bare bands' conductivity masses, averaged over each edge's carriers at 300 K", "program": "The DFT code and BoltzTraP2 26.3.1", "known_error": "In our tests against HSE06 with spin–orbit coupling, r²SCAN's mean masses were 8% off for the electrons of 12 semiconductors and 13% off for the holes of nine, which were mostly too light."}, "notes": ["A carrier's mass is the harmonic mean over directions.", "The distance to the next band is the least at one k-point, among the states within 0.1 eV of the edge.", "Coordinates of k are in the reciprocal axes of the conventional cell.", "The remaining notes are on the crystal's structure and ground state.", "The gap in r²SCAN is typically 20 to 30% too narrow, by our tests."], "values": {"electron_mass_mₑ": 0.41, "electron_masses_by_direction_mₑ": {"along b": 0.34, "at 8° from the normal to the ab plane": 0.35, "at 8° from a": 0.65}, "electron_density_of_states_mass_mₑ": 0.55, "effective_density_of_conduction_states_at_300_K_per_cm3": 1e+19, "conduction_bottom_at": "zone-boundary point k = (1, 0, 0)", "distance_to_the_next_conduction_band_eV": 1.59, "hole_mass_mₑ": 2.4, "hole_masses_by_direction_mₑ": {"at 4° from the normal to the ab plane": 1.6, "along b": 2.6, "at 4° from a": 3.7}, "hole_density_of_states_mass_mₑ": 6.1, "effective_density_of_valence_states_at_300_K_per_cm3": 3.8e+20, "valence_top_at": "Γ", "distance_to_the_next_valence_band_eV": 0.0}, "structure": {"cell": {"a": 8.546, "b": 4.845, "c": 8.452, "beta": 110.63}, "sites": [["Na", "8f", 0.1263, 0.2372, 0.1264], ["H", "8f", 0.219, 0.304, 0.4765], ["Se", "4e", 0, 0.7324, 0.25]], "relaxed_in": "r²SCAN", "starting_structure": "a calculated one from the Alexandria database"}, "ground_state": {"method": "r²SCAN", "program": "dft", "energy_above_hull_meV_per_atom": 33, "magnetic_order": "none"}, "run_times": {"this_property": ["r²SCAN single point with band energies (10 atoms, 64 k-points, bands at 82 k-points): 9 s on 4 vCPUs (Intel Xeon).", "r²SCAN single point with band energies, 4 runs (10 atoms, 64 k-points): from 6 s to 11 s (both of those: bands at 320 k-points) on 16 vCPUs (Intel Xeon), summing to 35 s.", "BoltzTraP2, band interpolation and Boltzmann transport (10 atoms, 7 bands, 608 irreducible k-points): 7 s on 4 vCPUs (AMD EPYC).", "Together these used 10 vCPU-minutes."]}}